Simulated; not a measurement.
{"formula": "CaZrTi2O7", "space_group": "C2", "property": "spin–orbit splittings at the band edges", "method": {"name": "r²SCAN with spin–orbit coupling", "program": "dft", "known_error": "In our tests on 11 semiconductors with no atom heavier than tellurium, r²SCAN's split-off energies were typically 5% under the measured ones (in Carrier and Wei, arXiv:cond-mat/0403409), while its gaps are usually too narrow, and its spin splittings have had only one test against measurement (Sakano et al., arXiv:1205.3005)."}, "notes": ["The bands, and so the gap, were made self-consistent with spin–orbit coupling, with no atom moved.", "Coordinates of k are in the reciprocal axes of the conventional cell.", "The remaining notes are on the crystal's structure and ground state.", "In a wide-gap oxide of Ti, V, Nb, Ta, Mo or W, the gap in r²SCAN is typically 0 to 15% below the measured edge of absorption, by our tests."], "caution": "The crystal's structure or ground state is in some doubt; see the notes after the results.", "values": {"r²SCAN_gap_without_the_coupling_eV": 4.2, "r²SCAN_gap_with_the_coupling_eV": 4.18, "valence_top_at": "zone-boundary point k = (0, 1, 0)", "conduction_bottom_at": "near k = (0.09, 0.01, −0.31)", "valence_spin_splitting_meV": 0, "valence_spin_splitting_coefficient_α_eV_Å": "under 0.05", "conduction_spin_splitting_meV": 23}, "structure": {"cell": {"a": 6.694, "b": 9.111, "c": 5.161, "beta": 100.73}, "sites": [["Ca", "2a", 0, 0, 0], ["Zr", "2a", 0, 0.6177, 0], ["Ti", "4c", 0.2448, 0.3016, 0.4041], ["O", "2b", 0, 0.2728, 0.5], ["O", "4c", 0.079, 0.7988, 0.2736], ["O", "4c", 0.2043, 0.4734, 0.2134], ["O", "4c", 0.245, 0.6413, 0.8006]], "relaxed_in": "r²SCAN", "starting_structure": "a calculated one from the Open Quantum Materials Database"}, "ground_state": {"method": "r²SCAN", "program": "dft", "energy_above_hull_meV_per_atom": 58, "magnetic_order": "none"}, "notes_on_the_results": {"notes": ["Without the coupling, neither edge is a threefold level that lies clear of the other bands, so no split-off energy is given.", "Spins at the valence edge: the band's two branches lie within 1 meV of each other. Near the zone-boundary point k = (0, 1, 0) they have no splitting that is linear in k, or one with a coefficient under 0.05 eV Å. The fit gives about 0.006, which is too small to be resolved here.", "Spins at the conduction edge: the band's two branches lie 23 meV apart, with their spins along [2 0 −1]. The edge is a valley away from the k-points at which time reversal makes them meet, so it has no linear coefficient. Of such points the band comes nearest to the edge at Γ, 77 meV higher, near which its branches part by 2αk, with α of 0.05 eV Å roughly along [0 0 1] and next to nothing across it.", "The remaining notes are on the crystal's structure and ground state.", "The crystal lies 58 meV per atom above another structure of this formula, one from the Materials Project in space group P-1."]}, "run_times": {"this_property": ["r²SCAN+SOC single point with band energies (11 atoms, 64 k-points, with a search for the band edges over many further k-points): 27 s on 16 vCPUs (AMD EPYC)."]}}